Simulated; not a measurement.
{"formula": "Ba2MgPd", "space_group": "R3m", "property": "orbital make-up of the electronic states", "method": {"name": "r²SCAN+rVV10, with Löwdin's projections of the states", "program": "our DFT code", "known_error": "In our tests on 61 crystals, our DFT code and VASP agreed within 0.05 eV on a centre and 1 point on a share nine times in ten, but another choice of orbitals often changes a share by 10 to 60% of itself, and typically moves a centre by 0.1 eV, or by 0.3 for an early metal's d and 0.7 for a metal's p."}, "notes": ["Our DFT code projects the states on free atoms' orbitals, made orthogonal by Löwdin's method, and our own script averages over energy, so counts and shares are approximate.", "A shell's centre is the mean energy of the middle 80% of its filled states, over all its element's atoms, and its marks are the means around their 10% and 90% points. Its count includes its share of the bonds, so a formally empty shell has one too.", "Energies are from the Fermi level, and states are counted down to −12 eV, or −17 for Ba 5p. A shell may have gaps between its marks, so its centre is a mean and needn't be a level. Weight in a distant band can pull a mark far out, and the centre too.", "Densities of states are of both spins, and are converged to about 5%, except beside narrow peaks and in dips. Those at the Fermi level are averaged over about 0.1 eV, so beside a steep edge they take in its tail.", "The rest of the states lies in shells that aren't named, such as most elements' outer s, or in no orbital, as between the atoms. Most metals' empty p shells aren't projected on, so their neighbours' counts and shares take in part of that weight.", "The empty d shell of Ba is projected on for the shares, and not for the counts.", "The d shell of Ba is wide enough to take in part of the neighbours' states, so its weight at the Fermi level can be too high.", "These states are calculated without spin–orbit coupling, which would split Ba 5p."], "structure": {"cell": {"a": 4.667, "c": 25.166}, "sites": [["Ba", "3a", 0, 0, 0], ["Ba", "3a", 0, 0, 0.1792], ["Mg", "3a", 0, 0, 0.4229], ["Pd", "3a", 0, 0, 0.7587]], "relaxed_in": "r²SCAN+rVV10", "starting_structure": "a calculated one from the Alexandria database"}, "values": {"filled_shells": {"Ba 5p": {"electrons_per_atom": 6.0, "centre_eV": -14.44, "lower_mark_eV": -14.6, "upper_mark_eV": -14.3}, "Pd 4d": {"electrons_per_atom": 9.7, "centre_eV": -2.93, "lower_mark_eV": -3.4, "upper_mark_eV": -2.6}}, "states_at_the_fermi_level_per_eV_per_atom": 0.46, "mean_states_per_eV_per_atom_in_ranges_from_the_fermi_level": {"−1.5 to 0 eV": 0.51, "−0.3 to 0 eV": 0.48, "0 to 0.3 eV": 0.84, "0 to 1.5 eV": 1.34}, "shares_at_the_fermi_level_percent": {"Ba 5d": 61, "Pd 4d": 4, "the rest": 35}, "states_at_the_fermi_level_per_eV_per_atom_of_its_element": {"Ba 5d": 0.55, "Pd 4d": 0.071}}, "ground_state": {"method": "r²SCAN+rVV10", "program": "our DFT code", "energy_above_hull_meV_per_atom": null, "magnetic_order": "antiferromagnetic"}, "notes_on_the_results": {"notes": ["Within 1.5 eV of the Fermi level the density of states, per eV and atom and averaged over about 0.1 eV, is highest (2.02) at +1.05 eV.", "The remaining notes are on the crystal's structure and ground state.", "The spin density's absolute value adds up to 0.75 μB per formula unit, and the moments within atomic spheres, without their signs, to 0.06. Before it's relaxed, this state lies 9.2 meV per atom below the one without spin. DFT often gives a metal weak moments that the real one lacks, so this one's may not be real.", "The lowest ferrimagnetic state lies 2.2 meV per atom above this one, with the full k-points and before either is relaxed.", "The energy above the hull has no value, since the competing phases weren't searched for spins that no one atom holds, which could lower them too. The crystal's state without spin lies at least 56 meV per atom above the hull, by our list of measured and predicted phases in the same method, and perhaps much more."]}, "run_times": {"this_property": ["Our DFT code, r²SCAN+rVV10 single point with density of states, 4 runs (8 atoms, 9×9×9 k-mesh, 16×16×16 k-mesh for the density of states, spin-polarised): 4.6 to 12 min each on 16 vCPUs (Intel Xeon), summing to 32 min.", "Of these, the runs added for the analysis of the shells (methods run: r²SCAN+rVV10) used 4.4 vCPU-hours.", "Of these, the runs added for the analysis of the Fermi level (methods run: r²SCAN+rVV10) used 4.0 vCPU-hours.", "A calculation may also rest on runs that weren't added for it."]}}